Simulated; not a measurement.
{"stack_from_the_bottom_up": "Ru(0001) | Al3Y(0001)", "subject": "The electrical resistance and the adhesion of a clean, sharp join of two conductors, as at the floor of a via in a chip's wiring.", "series": ["Sharp joins with Ru(0001) (what changes is the other conductor, and with it the match of the lattices)", "Sharp joins with Al3Y(0001) (what changes is the other conductor, and with it the match of the lattices)"], "method": {"structure": "Plane-wave PAW r²SCAN in our DFT code, at 0 K, with a smooth cutoff centred on 450 eV and no spin–orbit coupling. The slab has 140 atoms and 102 Å², with vacuum beyond it and a dipole correction. Its crystals share one plane lattice, at which each bulk was relaxed along the normal. Each lead's outer planes keep that bulk's spacing, and the upper ones move as one block. The rest was relaxed with 8 k-points in the plane and 0.2 eV of Gaussian smearing, without spin.", "search": "The learned potentials PET-MAD-XS and PET-MAD proposed forms, in 540 relaxations and short anneals. Those varied each crystal's translation and twin, and the number of each lead's atoms at its face (by whole formula units), which come from or go to its bulk. 2 of 2 independent searches ended within 0.01 J/m² of PET-MAD's lowest. r²SCAN relaxed 7 forms, and the lowest that kept both leads' crystals whole is given. The faces, their terminations and orientation, and the repeat were chosen, and not searched. The interfaces were kept sharp, so mixing and reaction weren't tried.", "resistance": "Landauer transmission at zero bias between two semi-infinite perfect crystals, from plane-wave PAW DFT in our DFT code, in r²SCAN, PBEsol and LAK (the meta-GGA of Lebeda, Aschebrock and Kümmel), all on one structure. The junction's potential comes from a slab of 292 atoms, with about 15 Å or more of each crystal, k-points that span 38 Å or more, a Gaussian smearing of 0.1 eV and no search for lower electronic states. Each crystal's potential comes from a bulk run of its own. The plane waves fade out smoothly around 450 eV in r²SCAN, 360 eV in PBEsol and 570 eV in LAK. The conductance per area, G, is averaged over the electrons' energies at 300 K, with the atoms at rest, and is summed over 52 inequivalent k-points in r²SCAN, on a fixed mesh of 10×10. With G₁ and G₂ the perfect crystals' ballistic conductances, the specific resistance is 1/G − (1/G₁ + 1/G₂)/2, a formula that takes the arriving electrons' directions to be randomised. 1 fΩ m² is 10⁻¹⁵ Ω m².", "adhesion": "The work of adhesion parts two materials. A bare lead is left with a perfect, pure face, for which any atoms come from or go to its bulk. Each half keeps the stack's plane lattice, and was shaken and relaxed by r²SCAN, with no search for reconstructions. The energies are single points with 16 k-points and 0.15 eV of smearing, extrapolated to none, each with a search for lower electronic states, which tries other magnetic orders in r²SCAN only. PBEsol and RPBE use r²SCAN's structures, scaled evenly to their own mean volume of the two leads."}, "checks_and_errors": {"resistance": "This method missed its lab check. On sharp joins of 27 pairs of elemental metals, the main method differed from the resistances measured in cold, mostly sputtered multilayers by a factor of 1.8 on average, with 16 too high, and several off by over threefold. A magnet counted by a quarter of the sum of its two spins' resistances. Without the 4 pairs that mix most in those samples the mean factor was 1.6. Where two pairs' measurements differ by over 75%, it ordered them rightly 83% of the time. Through a layer of h-BN it was many orders of magnitude under the one measurement, whose transferred sheet may not have been in clean contact. We found no usable measurement for a conducting liner, a residue or a compound's join. As a second code, SIESTA with TBtrans repeated 88 of our smaller junctions in PBEsol, on the same structures and by the same formula. Of those, 53 had a liner or residue, and 81 were drawn at random. It gave no result on 2 more. It hadn't finished 2 more. Our DFT code's whole resistance differed from SIESTA's by a median 1.9%, and by at most 17%.", "adhesion": "Works of adhesion missed our lab check, on 12 similar pairs, nearly all with Cu. Clean cells at 0 K differed from the measurements, most of which were made hot, by 99% of their size on average (10 too high).", "our_tests_of_these_stacks": "In 12 stacks, longer leads with refined k-points moved the resistance by under 4%, but by 9% through graphene. In eight, denser k-points moved the work by under 1%. Relaxing 4 Å more of each lead moved the work by up to 3%, and the resistance by up to 4% in six joins and by 5, 9 and 21% through three crystalline films. In 12 joins drawn at random, a search of twice the effort from another seed found a form over 0.01 J/m² lower once, by 0.02 J/m². Another orientation can change both values far more. ", "limits": "A real join is often rough, mixed or contaminated. A small repeat has no widely spaced misfit dislocations, and fixes the crystals' orientation and strain."}, "layers_in_r²SCAN": {"lower Ru": {"crystal": "hcp", "surface_cells": 16, "principal_strains_in_the_plane_percent": [0.4, 0.4], "strain_along_the_normal_percent": -0.2}, "upper Al3Y": {"crystal": "D019", "surface_cells": 3, "principal_strains_in_the_plane_percent": [-0.4, -0.4], "strain_along_the_normal_percent": 0.2, "least_angle_between_its_closest_rows_and_those_of_the_crystal_below_deg": 30}, "atoms_added_to_the_lower_and_the_upper_lead's_perfect_face": [0, 0]}, "resistance": {"by_method": {"r²SCAN": {"specific_resistance_fOhm_m2": 1.71, "conductance_per_fOhm_m2": 0.3453, "perfect_crystal's_ballistic_conductance_per_fOhm_m2": {"lower Ru": 1.65, "upper Al3Y": 0.569}, "percent_of_channels_reflected": {"lower Ru": 79.1, "upper Al3Y": 39.3}, "percent_that_must_reflect_for_want_of_a_channel_at_the_same_wavevector_of_this_cell": {"lower Ru": 66.0, "upper Al3Y": 0.0}, "change_in_the_resistance_on_every_other_k_point_percent": -2.9}, "PBEsol": {"specific_resistance_fOhm_m2": 1.69, "conductance_per_fOhm_m2": 0.348, "perfect_crystal's_ballistic_conductance_per_fOhm_m2": {"lower Ru": 1.65, "upper Al3Y": 0.569}, "percent_of_channels_reflected": {"lower Ru": 78.9, "upper Al3Y": 38.8}, "percent_that_must_reflect_for_want_of_a_channel_at_the_same_wavevector_of_this_cell": {"lower Ru": 65.0, "upper Al3Y": 0.0}, "change_in_the_resistance_on_every_other_k_point_percent": -3.1}, "LAK": {"specific_resistance_fOhm_m2": 1.73, "conductance_per_fOhm_m2": 0.344, "perfect_crystal's_ballistic_conductance_per_fOhm_m2": {"lower Ru": 1.66, "upper Al3Y": 0.57}, "percent_of_channels_reflected": {"lower Ru": 79.3, "upper Al3Y": 39.6}, "percent_that_must_reflect_for_want_of_a_channel_at_the_same_wavevector_of_this_cell": {"lower Ru": 66.0, "upper Al3Y": 0.0}, "change_in_the_resistance_on_every_other_k_point_percent": -2.8}}, "range_across_methods_as_percent_of_their_mean": 2.1, "what_it_adds_to_a_via_of_10_by_10_nm_in_r²SCAN_ohm": 17.1, "specific_resistance_if_the_join_scattered_every_electron_at_random_from_r²SCAN's_leads_fOhm_m2": 1.18}, "adhesion": {"lower Ru | upper Al3Y": {"work_of_adhesion_J_m2": {"r²SCAN": 3.72, "PBEsol": 3.89, "RPBE": 3.15}, "work_functions_of_the_parted_faces_in_r²SCAN_eV": {"lower half": 4.94, "upper half": 3.85}}}, "with_copper_for_comparison": {"Cu(111) | Ru(0001)": {"specific_resistance_fOhm_m2": {"r²SCAN": 1.05, "PBEsol": 1.06, "LAK": 1.04}, "work_of_adhesion_J_m2": {"r²SCAN": 3.33, "PBEsol": 3.56, "RPBE": 2.57}}, "Cu(111) | Al3Y(0001)": {"specific_resistance_fOhm_m2": {"r²SCAN": 1.12, "PBEsol": 1.12, "LAK": 1.13}, "work_of_adhesion_J_m2": {"r²SCAN": 2.58, "PBEsol": 2.74, "RPBE": 2.01}}}, "bonds_and_charges_in_r²SCAN": {"lower Ru | upper Al3Y": {"spacing_of_the_two_first_layers_A": 2.22, "their_ranges_of_heights_A": [0.1, 0.36], "pairs_of_the_two_materials": {"Ru-Al": {"shortest_A": 2.43, "within_3.19_A": {"per_nm2": 23.5, "mean_A": 2.66}}, "Ru-Y": {"shortest_A": 2.7, "within_3.48_A": {"per_nm2": 11.7, "mean_A": 3.12}}}, "atoms_at_the_interface": {"lower Ru": {"Ru": {"atoms": 16}}, "upper Al3Y": {"Y": {"atoms": 3}, "Al": {"atoms": 9}}}}, "the leads' deeper relaxed planes": {"lower Ru": {"Ru": {"atoms": 32}}, "upper Al3Y": {"Y": {"atoms": 6}, "Al": {"atoms": 18}}}}, "structure": {"about": "The relaxed slab. Its first 32 atoms and its next 24 are perfect crystal, which the lower and the upper lead continue.", "cell_A": [[10.8636, 0.0, 0.0], [-5.4318, 9.4082, 0.0], [0.0, 0.0, 34.0]], "atoms_A": [["Ru", 0.0, 0.0, 8.626], ["Ru", -1.358, 2.352, 8.626], ["Ru", -2.716, 4.704, 8.626], ["Ru", -4.074, 7.056, 8.626], ["Ru", 2.716, 0.0, 8.626], ["Ru", 1.358, 2.352, 8.626], ["Ru", 0.0, 4.704, 8.626], ["Ru", -1.358, 7.056, 8.626], ["Ru", 5.432, 0.0, 8.626], ["Ru", 4.074, 2.352, 8.626], ["Ru", 2.716, 4.704, 8.626], ["Ru", 1.358, 7.056, 8.626], ["Ru", 8.148, 0.0, 8.626], ["Ru", 6.79, 2.352, 8.626], ["Ru", 5.432, 4.704, 8.626], ["Ru", 4.074, 7.056, 8.626], ["Ru", -4.074, 8.624, 6.5], ["Ru", 0.0, 1.568, 6.5], ["Ru", -1.358, 3.92, 6.5], ["Ru", -2.716, 6.272, 6.5], ["Ru", -1.358, 8.624, 6.5], ["Ru", 2.716, 1.568, 6.5], ["Ru", 1.358, 3.92, 6.5], ["Ru", 0.0, 6.272, 6.5], ["Ru", 1.358, 8.624, 6.5], ["Ru", 5.432, 1.568, 6.5], ["Ru", 4.074, 3.92, 6.5], ["Ru", 2.716, 6.272, 6.5], ["Ru", 4.074, 8.624, 6.5], ["Ru", 8.148, 1.568, 6.5], ["Ru", 6.79, 3.92, 6.5], ["Ru", 5.432, 6.272, 6.5], ["Y", 4.075, 0.783, 24.187], ["Y", 4.075, 7.056, 24.187], ["Y", -1.357, 3.92, 24.187], ["Al", 1.243, 8.422, 24.187], ["Al", 6.675, 5.286, 24.187], ["Al", 1.243, 2.15, 24.187], ["Al", 9.739, 0.783, 24.187], ["Al", -1.125, 7.056, 24.187], ["Al", 4.307, 3.92, 24.187], ["Al", 6.675, 2.553, 24.187], ["Al", -4.189, 8.825, 24.187], ["Al", 1.243, 5.689, 24.187], ["Y", 7.696, 0.783, 26.477], ["Y", -3.167, 7.056, 26.477], ["Y", 2.264, 3.92, 26.477], ["Al", 5.096, 2.553, 26.477], ["Al", 5.096, 8.825, 26.477], ["Al", -0.335, 5.689, 26.477], ["Al", 2.032, 0.783, 26.477], ["Al", 2.032, 7.056, 26.477], ["Al", 7.464, 3.92, 26.477], ["Al", -0.335, 8.422, 26.477], ["Al", 5.096, 5.286, 26.477], ["Al", -0.335, 2.15, 26.477], ["Ru", -4.065, 8.644, 14.991], ["Ru", 0.06, 1.521, 15.024], ["Ru", -1.36, 3.92, 14.984], ["Ru", -2.655, 6.209, 14.924], ["Ru", -1.474, 8.606, 14.937], ["Ru", 2.757, 1.676, 14.937], ["Ru", 1.27, 3.896, 14.927], ["Ru", 0.008, 6.348, 15.027], ["Ru", 1.335, 8.623, 14.991], ["Ru", 5.503, 1.478, 14.937], ["Ru", 4.083, 3.901, 14.991], ["Ru", 2.789, 6.201, 14.984], ["Ru", 3.974, 8.595, 14.983], ["Ru", 8.17, 1.655, 14.927], ["Ru", 6.718, 3.892, 15.027], ["Ru", 5.456, 6.372, 14.983], ["Ru", 5.407, 9.389, 12.887], ["Ru", -1.327, 2.34, 12.88], ["Ru", 8.121, 4.683, 12.879], ["Ru", -4.062, 7.058, 12.892], ["Ru", 2.7, 0.026, 12.855], ["Ru", 1.361, 2.348, 12.872], ["Ru", -0.006, 4.738, 12.88], ["Ru", -1.356, 7.062, 12.872], ["Ru", -0.016, 9.383, 12.855], ["Ru", 4.103, 2.351, 12.855], ["Ru", 2.71, 4.692, 12.893], ["Ru", 1.386, 7.044, 12.888], ["Ru", 8.138, 0.01, 12.893], ["Ru", 6.784, 2.352, 12.873], ["Ru", 5.426, 4.735, 12.887], ["Ru", 4.073, 7.057, 12.865], ["Ru", -4.08, 8.625, 10.76], ["Ru", 0.0, 1.562, 10.758], ["Ru", -1.359, 3.919, 10.766], ["Ru", -2.718, 6.267, 10.755], ["Ru", -1.37, 8.623, 10.749], ["Ru", 2.719, 1.578, 10.749], ["Ru", 1.352, 3.923, 10.755], ["Ru", 0.004, 6.277, 10.757], ["Ru", 1.359, 8.619, 10.76], ["Ru", 5.438, 1.559, 10.75], ["Ru", 4.076, 3.924, 10.76], ["Ru", 2.713, 6.266, 10.752], ["Ru", 4.068, 8.628, 10.751], ["Ru", 8.152, 1.571, 10.755], ["Ru", 6.782, 3.922, 10.757], ["Ru", 5.436, 6.274, 10.751], ["Y", 7.699, 0.737, 17.42], ["Y", -3.205, 7.072, 17.42], ["Y", 2.3, 3.946, 17.421], ["Al", 4.823, 2.34, 17.109], ["Al", 5.229, 9.026, 17.066], ["Al", -0.564, 5.32, 17.184], ["Al", 2.355, 0.652, 17.106], ["Al", 1.788, 7.069, 17.067], ["Al", 7.894, 3.897, 17.184], ["Al", -0.385, 8.769, 17.106], ["Al", 5.204, 5.071, 17.066], ["Al", -0.534, 2.53, 17.184], ["Y", 4.074, 0.781, 19.672], ["Y", 4.075, 7.052, 19.396], ["Y", -1.357, 3.918, 19.735], ["Al", 1.202, 8.39, 19.567], ["Al", 6.671, 5.239, 19.589], ["Al", 1.216, 2.133, 19.603], ["Al", 9.781, 0.802, 19.587], ["Al", -1.097, 7.04, 19.604], ["Al", 4.355, 3.901, 19.566], ["Al", 6.675, 2.583, 19.602], ["Al", -4.197, 8.874, 19.564], ["Al", 1.204, 5.715, 19.586], ["Y", 7.693, 0.789, 21.88], ["Y", -3.163, 7.06, 21.88], ["Y", 2.265, 3.918, 21.88], ["Al", 5.098, 2.579, 21.905], ["Al", 5.072, 8.779, 21.855], ["Al", -0.303, 5.72, 21.921], ["Al", 2.01, 0.768, 21.905], ["Al", 2.084, 7.056, 21.856], ["Al", 7.422, 3.93, 21.921], ["Al", -0.314, 8.411, 21.908], ["Al", 5.069, 5.33, 21.857], ["Al", -0.326, 2.108, 21.922]]}, "run_times": ["r²SCAN relaxation of a bulk crystal, in our DFT code (2 atoms): 7 s on 8 vCPUs (AMD EPYC).", "r²SCAN relaxation of a bulk crystal, in our DFT code (8 atoms): 12 s on 16 vCPUs (AMD EPYC).", "r²SCAN relaxation of the bulk crystals on their common plane lattice, in our DFT code (8 atoms): 16 s on 16 vCPUs (Intel Xeon).", "search for the stack's forms with the learned potentials PET-MAD-XS and PET-MAD, 2 runs (139 atoms): 1,037 to 1,251 s each on 16 vCPUs (Intel Xeon).", "r²SCAN relaxation of the stack, in our DFT code, 4 runs (137 to 139 atoms): 481 to 1,380 s each on 16 vCPUs (Intel Xeon).", "r²SCAN single point of a strained bulk crystal, in our DFT code (2 atoms): 23 s on 16 vCPUs (AMD EPYC).", "r²SCAN relaxation of the stack, in our DFT code, 3 runs (140 atoms): 228 to 559 s each on 32 vCPUs (AMD EPYC, Intel Xeon).", "r²SCAN single point, in our DFT code (140 atoms): 57 s on one H100.", "r²SCAN relaxation of one of the parted halves, in our DFT code, 2 runs (60 to 80 atoms): 47 to 107 s each on 16 vCPUs (AMD EPYC 9R45, Intel Xeon).", "r²SCAN single point, in our DFT code, 2 runs (60 to 80 atoms): 612 to 1,494 s each on 16 vCPUs (Intel Xeon, Intel Xeon 6975P-C).", "PBEsol relaxation of a bulk crystal, in our DFT code (2 atoms): 10 s on 8 vCPUs (AMD EPYC).", "PBEsol relaxation of a bulk crystal, in our DFT code (8 atoms): 8 s on 16 vCPUs (AMD EPYC).", "PBEsol single point, in our DFT code, 2 runs (60 to 80 atoms): 381 to 869 s each on 16 vCPUs (AMD EPYC 9755, Intel Xeon).", "RPBE relaxation of a bulk crystal, in our DFT code (2 atoms): 7 s on 8 vCPUs (AMD EPYC).", "RPBE relaxation of a bulk crystal, in our DFT code (8 atoms): 30 s on 16 vCPUs (Intel Xeon).", "RPBE single point, in our DFT code, 2 runs (60 to 80 atoms): 346 to 1,084 s each on 16 vCPUs (AMD EPYC 9755, Intel Xeon).", "PBEsol single point, in our DFT code (140 atoms): 36 s on one H100.", "RPBE single point, in our DFT code (140 atoms): 32 s on one H100.", "r²SCAN transmission in our DFT code (292 atoms): 188 s on one H100.", "PBEsol transmission in our DFT code (292 atoms): 149 s on one H100.", "LAK transmission in our DFT code (292 atoms): 222 s on one H100."]}